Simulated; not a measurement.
{"formula": "Ca5MgS6", "space_group": "C2/m", "property": "band gap", "method": {"name": "HSE06, without phonons or spin–orbit coupling, but for the values that name the coupling", "program": "dft", "known_error": "In our tests on 150 semiconductors to which it gave 1 to 4 eV, HSE06 missed the measured gap by 0.3 eV on average, and was up to about 1 eV too narrow in ionic ones."}, "notes": ["Coordinates of k are in the reciprocal axes of the conventional cell."], "values": {"band_gap_eV": 3.54, "gap_type": "indirect", "valence_top_at": "Γ", "conduction_bottom_at": "zone-boundary point k = (0.5, 0.5, −0.5)", "least_direct_gap_eV": 4.2, "least_direct_gap_at": "zone-boundary point k = (0.5, 0.5, −0.5)", "band_gap_with_spin_orbit_eV": 3.51}, "structure": {"cell": {"a": 6.885, "b": 11.929, "c": 6.882, "beta": 109.48}, "sites": [["Ca", "2a", 0, 0, 0], ["Ca", "4g", 0, 0.3327, 0], ["Ca", "4h", 0, 0.1664, 0.5], ["Mg", "2d", 0, 0.5, 0.5], ["S", "4i", 0.2592, 0, 0.7421], ["S", "8j", 0.2426, 0.3387, 0.7439]], "relaxed_in": "r²SCAN", "starting_structure": "a calculated one from the Alexandria database"}, "ground_state": {"method": "r²SCAN", "program": "dft", "energy_above_hull_meV_per_atom": 24, "band_gap_eV": 2.93, "magnetic_order": "none"}, "notes_on_the_results": {"notes": ["The gap with spin–orbit coupling is HSE06's, less the 0.03 eV that the coupling takes from the gap in r²SCAN on this structure."]}, "run_times": {"this_property": ["HSE06 single point (12 atoms, 36 k-points): 12 s on 16 vCPUs (Intel Xeon).", "r²SCAN+SOC single point with band energies (12 atoms, 36 k-points, with a search for the band edges over many further k-points): 16 s on 16 vCPUs (AMD EPYC).", "Together these used 7.5 vCPU-minutes.", "Of these, the runs added for a study of the band edges with spin–orbit coupling (methods run: r²SCAN+SOC) used 4.3 vCPU-minutes.", "A calculation may also rest on runs that weren't added for it."]}}